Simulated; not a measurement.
{"formula": "LaYO3", "space_group": "C2", "property": "piezoelectric response", "method": {"name": "r²SCAN, from the Berry phases and stresses of strained cells, the Born charges and the vibrations at Γ, at 0 K", "program": "dft", "known_error": "In our tests of r²SCAN on three crystals like wurtzite, d₃₃ was 2 to 20% from the measured one, and a soft crystal's coefficients, or those whose electrons' and atoms' parts largely cancel, can be much further off."}, "notes": ["The coefficients are the independent ones of one domain, in Voigt's notation, with x along a and y in the plane of a and b. e is for a held strain, and d for a free crystal. Both change sign in the inverted crystal.", "The remaining notes are on the crystal's structure and ground state.", "The gap in r²SCAN is typically 20 to 30% too narrow, by our tests."], "caution": "Some of these results are doubtful; see the notes after them.", "structure": {"cell": {"a": 15.567, "b": 10.954, "c": 11.018, "beta": 134.92}, "sites": [["La", "2a", 0, 0, 0], ["La", "2a", 0, 0.4953, 0], ["La", "4c", 0.0269, 0.7777, 0.7741], ["La", "4c", 0.0336, 0.278, 0.2872], ["La", "4c", 0.2481, 0.0284, 0.9665], ["Y", "2b", 0, 0.0614, 0.5], ["Y", "2b", 0, 0.559, 0.5], ["Y", "4c", 0.2437, 0.7788, 0.7382], ["Y", "4c", 0.2484, 0.2778, 0.7458], ["Y", "4c", 0.2487, 0.5279, 0.5343], ["O", "4c", 0.1081, 0.9092, 0.6978], ["O", "4c", 0.1137, 0.411, 0.5221], ["O", "4c", 0.1156, 0.6517, 0.0206], ["O", "4c", 0.1182, 0.1801, 0.7449], ["O", "4c", 0.1216, 0.1498, 0.2201], ["O", "4c", 0.122, 0.6713, 0.4853], ["O", "4c", 0.1276, 0.3681, 0.995], ["O", "4c", 0.1301, 0.8788, 0.2712], ["O", "4c", 0.1473, 0.6387, 0.769], ["O", "4c", 0.1534, 0.1329, 0.5233], ["O", "4c", 0.1536, 0.9119, 0.0278], ["O", "4c", 0.1591, 0.4181, 0.2934]], "relaxed_in": "r²SCAN", "starting_structure": "a guess, made by putting other elements into another crystal's structure, and relaxing or resizing it with learned potentials"}, "values": {"largest_longitudinal_e_C_per_m2": 0.2, "largest_longitudinal_d_pC_per_N": 1.2, "largest_shear_d_pC_per_N": 2.2, "size_of_hydrostatic_d_pC_per_N": 1.0, "largest_longitudinal_g_mV_m_per_N": 8.7, "largest_thickness_coupling_k2_percent": 0.1, "largest_shear_thickness_coupling_k2_percent": 0.2, "largest_clamped_film_e31f_C_per_m2": 0.09, "largest_harvesting_figure_GPa": 0.05, "e_C_per_m2": {"e14": 0.03, "e16": -0.12, "e21": -0.15, "e22": -0.15, "e23": -0.09, "e25": 0.02, "e34": -0.02, "e36": -0.02}, "d_pC_per_N": {"d14": 0.6, "d16": -2.1, "d21": -0.5, "d22": -0.6, "d23": 0.1, "d25": 0.6, "d34": -0.4, "d36": -0.3}, "elastic_constants_GPa": {"C11": 199, "C12": 100, "C13": 89.2, "C22": 184, "C23": 103, "C33": 202, "C44": 57.6, "C55": 43.0, "C66": 57.1, "C15": 1.1, "C25": 0.6, "C35": 1.1, "C46": 0.3}}, "ground_state": {"method": "r²SCAN", "program": "dft", "energy_above_hull_meV_per_atom": 29, "magnetic_order": "none"}, "notes_on_the_results": {"notes": ["The longitudinal e is largest in size along (x, y, z) = (−0.70, −0.70, 0.10), at +0.20 C/m². Of that, −0.03 comes from the electrons with the atoms held, and +0.23 from the atoms' shifts.", "A plate's most nearly longitudinal thickness vibration has a coupling k² of up to 0.1%, with the plate's normal along (x, y, z) = (−0.65, 0.75, 0.11). Along it, the static permittivity with the cell held is 15.3, and the stiffness against stretching is 201 GPa. A shear thickness vibration's k² is up to 0.2%, with the normal along (x, y, z) = (−1.00, 0.00, 0.10). Its motion is along (x, y, z) = (0.00, 1.00, 0.00), with an e of 0.12 C/m² in size and a stiffness at zero field of 57.0 GPa. The static permittivity along that normal is 15.5.", "In a film that its substrate holds in the plane, the transverse coefficient e₃₁,f, which is the charge on its faces for a stretch in the plane, is up to 0.09 C/m² in size, with the film's normal along (x, y, z) = (0.87, 0.50, 0.00). With that normal, e₃₁,f is +0.09 C/m² for a stretch along (x, y, z) = (−0.48, 0.83, 0.28), against +0.03 for one across that. Of the +0.09, −0.03 comes from the electrons with the atoms held, and +0.12 from the atoms' shifts. The harvesting figure e₃₁,f²/ε is up to 0.05 GPa, with the normal along (x, y, z) = (0.86, 0.50, 0.00), where the film's relative permittivity is 15.4.", "In size, the largest longitudinal d is 1.2 pC/N, along (x, y, z) = (−0.75, 0.65, 0.14). The largest voltage coefficient g of a plate with electrodes on its faces, which is d over the free crystal's permittivity, both along its normal, is 8.7 mV m/N, along (x, y, z) = (−0.74, 0.65, 0.14). The largest shear coefficient of any cut is 2.2 pC/N in size, with the field along (x, y, z) = (−1.00, 0.00, 0.09), and the shear in a plane that contains the field. The hydrostatic coefficient, which is the polarisation that an equal pressure on all sides gives, is 1.0 pC/N in size. For a field along the polar axis, in whichever sense gives the larger result, the least of the three principal strain coefficients is −0.2 pC/N. That is no further from zero than its error of 0.8 pC/N, so its sign isn't settled.", "The remaining notes are on the crystal's structure and ground state.", "Another structure of this formula, one from the Materials Project in space group Pnma, lies 13 meV per atom below the crystal."]}, "run_times": {"this_property": ["r²SCAN DFPT Γ-point phonons, permittivity and Born charges with their ground state (40 atoms, 16 k-points, further k-points of its own for the field's response): 2.9 min on 16 vCPUs (AMD EPYC).", "r²SCAN single point with Berry-phase polarisation, 9 runs (40 atoms, 3×3×3 k-mesh): 19 to 29 s each on 16 vCPUs (AMD EPYC), summing to 3.5 min.", "Together these used 1.7 vCPU-hours."]}}